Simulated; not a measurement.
{"formula": "FeNiPt4Ga2", "space_group": "P4/mmm", "property": "magnetic ground state among collinear orders", "method": {"name": "r²SCAN", "program": "dft", "known_error": "On metals of V to Ni other than oxides and halides in our tests, it told rightly whether a magnet has a net moment or is an antiferromagnet in 82 of 96, made strong magnets' net moments 14% too large on average, and gave moments to 13 of 22 that have no magnetic order. Its competing phases and elements may have used any of our builds. Put on one zero, their energies agreed within 0.13 meV per atom in nine of ten, but about one magnetic run in fifty ended in another state."}, "notes": ["The moments are spins alone, and a site's is that within a sphere whose radius is about 0.4 of its atom's shortest bond.", "A label such as Ga1 counts that element's sites, in the structure's order.", "The values with spin–orbit coupling rest on a further run, with no atom moved and the spins started along c. All the others leave it out.", "The polarisation is averaged over about 0.1 eV.", "Moments that are too large can reverse the polarisation's sign, as they do in iron.", "r²SCAN puts the magnetic metals Cr, Fe and Co too low in energy beside many of their compounds, so one that has been made can seem unstable, most of all where that element is among its competing phases.", "In our tests r²SCAN made most magnetic metals' net moments too large, a few by over half. A weak moment can be several times too large, and even a large one may not be real."], "caution": "Some of these results are doubtful; see the notes after them.", "structure": {"cell": {"a": 4.513, "c": 5.547}, "sites": [["Fe", "1a", 0, 0, 0], ["Ni", "1d", 0.5, 0.5, 0.5], ["Pt", "4i", 0, 0.5, 0.2513], ["Ga", "1b", 0, 0, 0.5], ["Ga", "1c", 0.5, 0.5, 0]], "relaxed_in": "r²SCAN", "starting_structure": "a calculated one from the Open Quantum Materials Database"}, "values": {"magnetic_order": "ferrimagnetic", "kind_of_order_is_decided_in_this_method": true, "net_moment_μB_per_formula_unit": 2.66, "magnetisation_T": 0.27, "site_moments_μB": {"Fe": 3.3, "Ni": -0.8, "Pt": 0.05, "Ga1": -0.03}, "spin_polarisation_at_fermi_level_percent": 35, "with_spin_orbit": {"sizes_of_spin_moments_μB": {"Fe": 3.28, "Ni": 0.73}, "net_spin_moment_μB_per_formula_unit": 2.73}, "without_it_on_the_same_k_points": {"sizes_of_spin_moments_μB": {"Fe": 3.3, "Ni": 0.75}, "net_spin_moment_μB_per_formula_unit": 2.71}, "list_of_orders": [{"order": "parallel spins on Fe with Ni opposed", "energy_meV_per_magnetic_atom": 0}, {"order": "spins opposed in none of the Fe–Fe pairs at 4.51 Å and half at 5.55 Å", "energy_meV_per_magnetic_atom": 18.9}, {"order": "spins opposed in none of the Fe–Fe pairs at 4.51 Å and all at 5.55 Å", "energy_meV_per_magnetic_atom": 24}, {"order": "parallel spins", "energy_meV_per_magnetic_atom": 35}, {"order": "spins opposed in all of the Fe–Fe pairs at 4.51 Å and all at 5.55 Å", "energy_meV_per_magnetic_atom": 79}]}, "ground_state": {"method": "r²SCAN", "program": "dft", "energy_above_hull_meV_per_atom": 66}, "notes_on_the_results": {"notes": ["By their coarse meshes of k-points, the list's energies can be several meV off.", "Spins are opposed in all of the Fe–Ni pairs at 4.23 Å and in none of the Fe–Fe pairs at 4.51 Å.", "This is the lowest state found from nine collinear starts. The list's distances and energies, per Fe or Ni atom, are from rougher runs with fewer k-points, on the structure relaxed from parallel spins. With the two compared states relaxed and with the full k-points, the best other state of short period whose large spins aren't parallel (spins opposed in none of the pairs at 4.51 Å and all at 5.55 Å) lies 24 meV per Fe or Ni atom higher. An order that turns over less often, as with two layers up and two down, or unevenly, as with one spin in four, lies closer to parallel spins, at +10.0 meV per Fe or Ni atom with the full k-points, but isn't counted as the best other state. The list leaves out further states, from +53 up."]}}